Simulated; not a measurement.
{"formula": "HoCo3Cu2", "space_group": "P6/mmm", "property": "optical response and colour of a metal", "method": {"name": "r²SCAN", "program": "our DFT code", "known_error": "In our tests on 21 metals, its reflectance near 633 nm missed the measured one by 4 percentage points in the median, but by 19 to 28 in copper, TiN and AuAl₂, and in an earlier test by 38 in VN."}, "notes": ["The spectrum is that of independent particles, without local fields or spin–orbit coupling. The free electrons' damping isn't calculated, but taken as 0.1 eV. The transitions between bands are smeared by 0.1 eV, and their lifetimes, which would smooth peaks and dips, are left out.", "A reflectance is a flat surface's at normal incidence, and the colour is that of its mirror reflection in daylight. They and ε are means over polarisations. The film is free-standing and has that mean ε, and the sunlight is AM1.5G. The sphere is far smaller than the wavelength, and a value for a range is a mean over photon energy.", "The lowest plasmon is taken as the first energy at which ε₁ rises through zero with an ε₂ under 2, or under 5 if that zero is sharp. The strongest peak of energy loss can lie far higher. Over 8 eV ε₁ often grazes zero, so the plasmon can be many eV wide, and another zero could have counted. Its energy hasn't been tested against measurement.", "The remaining notes are on the crystal's structure and ground state.", "Ho is calculated as trivalent, with its 4f electrons held in the core, so their moment and levels are left out. Its PAW file is pslibrary's, regenerated with an added f projector that was set by agreement with VASP.", "r²SCAN puts the magnetic metals Cr, Fe and Co too low in energy beside many of their compounds, so one that has been made can seem unstable, most of all where that element is among its competing phases.", "r²SCAN can give a metal moments that are too large, or that the real one lacks, and can choose the wrong order."], "values": {"unscreened_plasma_energy_of_free_electrons_eV": 3.42, "least_unscreened_plasma_energy_over_polarisations_eV": 3.34, "polarisation_of_plasmon_and_onset": "none, as they are those of the mean ε", "lowest_plasmon_eV": 10.85, "interband_onset_eV": null, "reflectance_percent": {"450 nm": 55, "550 nm": 57, "633 nm": 58, "650 nm": 57}, "permittivity_at_633_nm": {"ε1": -1.5, "ε2": 25}, "interband_ε2": {"0.5 eV": 52, "0.75 eV": 48, "1 eV": 47, "1.25 eV": 33, "1.5 eV": 25, "2 eV": 25, "3 eV": 13, "5 eV": 6.4}, "plasmonic_quality_−ε1/ε2_at_633_nm": 0.06, "colour_CIELAB": {"L*": 80, "a*": 0, "b*": 2, "C*": 2}, "sunlight_absorbed_by_an_opaque_piece_percent": 40, "daylight_through_a_10_nm_film_percent": 21, "width_of_hyperbolic_range_eV": 0.0, "absorption_of_a_small_sphere_in_water_um2_per_um3": {"400 to 700 nm": 15, "700 to 1350 nm": 4.9}, "mean_interband_ε2_from_800_to_2500_nm": 41}, "structure": {"cell": {"a": 4.844, "c": 4.105}, "sites": [["Ho", "1a", 0, 0, 0], ["Co", "3g", 0.5, 0, 0.5], ["Cu", "2c", "1/3", "2/3", 0]], "relaxed_in": "r²SCAN", "starting_structure": "a calculated one from the Materials Project"}, "ground_state": {"method": "r²SCAN", "program": "our DFT code", "energy_above_hull_meV_per_atom": 41, "magnetic_order_without_4f_moments": "antiferromagnetic"}, "notes_on_the_results": {"notes": ["The free electrons' plasma energy is 3.42 eV (3.5 across c and 3.3 along c). The mean ε₁ first rises through zero at 0.63 eV, but with an ε₂ of 52 that is too damped to count as a plasmon. The lowest zero that is sharp, or has little loss, is the plasmon at 10.85 eV.", "The mean ε₂ of the transitions between bands is already over 1 at 0.3 eV, the lowest energy that is looked at, so no onset is given. A clear window, in which it stays under 1 just above the plasmon, is looked for only where the plasmon lies under 5 eV.", "At 633 nm, depending on the polarisation, it reflects 55% across c and 63% along c, a contrast of 8 points.", "The absorption of a small sphere of it in water has no strong, clear peak between 0.5 and 5 eV, but rises to 76 μm² per μm³ by 5 eV. The sphere's plasmon needs ε₁ near −3.5 and a small ε₂.", "From 1.43 eV to 1.83 eV, ε₁ is negative for one polarisation and positive for another, and that is the widest of several such stretches. But to count as hyperbolic it has to be larger in size than ε₂ in both, and no such range is 0.05 eV wide. Within that stretch it comes nearest at 1.53 eV, where ε is −4.1 + 26i across c and 3.7 + 23i along c.", "r²SCAN puts the filled d bands of Cu too high, so any transitions from them begin too low, in a true metal by some tenths of an eV. These are the figures of the magnetic order that is given, and can change much with that order. The plasma energy and colour can be far off if the moments are false. The 4f electrons of Ho are held in the core, so every transition from or to them is missing."]}, "run_times": {"this_property": ["Our DFT code, r²SCAN single point with independent-particle optics (12 atoms, 600 k-points, 92 empty bands, spin-polarised): 52 min on 16 vCPUs (AMD EPYC)."]}}